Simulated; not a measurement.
{"formula": "CrPd5As", "space_group": "P4/mmm", "property": "Bader charges", "method": {"name": "r²SCAN, with Bader's analysis of the density", "program": "our DFT code", "known_error": "In our tests on over 100 crystals, our DFT code's and VASP's mean charges of an element differed by 0.01 e in the median, and by about 0.3 e at most, in perchlorates, where our DFT code's match a calculation with all the electrons."}, "notes": ["Sites are numbered by element in the order of the structure's list, and are given only where an element's atoms differ by 0.05 e or more.", "A Bader charge is not an oxidation state: in a salt it's usually smaller, and in an alloy it also counts how the atoms share the space.", "Our own script averages the atoms' charges, and gives any maximum of the density on a bond between two like atoms of a non-metal or metalloid to those atoms.", "Electrons between the atoms, as in an electride, count as an atom's unless the density has a maximum there.", "The remaining notes are on the crystal's structure and ground state.", "r²SCAN can give a metal moments that are too large, or that the real one lacks, and can choose the wrong order."], "structure": {"cell": {"a": 3.954, "c": 6.969}, "sites": [["Cr", "1a", 0, 0, 0], ["Pd", "1c", 0.5, 0.5, 0], ["Pd", "4i", 0, 0.5, 0.282], ["As", "1d", 0.5, 0.5, 0.5]], "relaxed_in": "r²SCAN", "starting_structure": "a calculated one from the Open Quantum Materials Database"}, "values": {"mean_charges_e": {"Cr": 1.0, "Pd": -0.24, "As": 0.21}, "charges_of_unlike_sites_e": {"Pd1": -0.37, "Pd2": -0.21}, "mean_basin_volumes_Å3": {"Cr": 11.1, "Pd": 16.7, "As": 14.1}}, "ground_state": {"method": "r²SCAN", "program": "our DFT code", "energy_above_hull_meV_per_atom": 0, "magnetic_order": "antiferromagnetic"}, "run_times": {"this_property": ["Our DFT code, r²SCAN single point with Bader charges (14 atoms, 392 k-points, spin-polarised): 35 s on 16 vCPUs (AMD EPYC)."]}}